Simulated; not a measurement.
{"formula": "NiRhZnAl", "space_group": "F-43m", "property": "optical response and colour of a metal", "method": {"name": "r²SCAN", "program": "dft", "known_error": "In our tests on 21 metals, its reflectance near 633 nm missed the measured one by 4 percentage points in the median, but by 19 to 28 in copper, TiN and AuAl₂, and in an earlier test by 38 in VN."}, "notes": ["The spectrum is that of independent particles, without local fields or spin–orbit coupling. The free electrons' damping isn't calculated, but taken as 0.1 eV. The transitions between bands are smeared by 0.1 eV, and their lifetimes, which would smooth peaks and dips, are left out.", "A reflectance is a flat surface's at normal incidence, and the colour is that of its mirror reflection in daylight. They and ε are means over polarisations. The film is free-standing and has that mean ε, and the sunlight is AM1.5G. The sphere is far smaller than the wavelength, and a value for a range is a mean over photon energy.", "The lowest plasmon is taken as the first energy at which ε₁ rises through zero with an ε₂ under 2, or under 5 if that zero is sharp. The strongest peak of energy loss can lie far higher. Over 8 eV ε₁ often grazes zero, so the plasmon can be many eV wide, and another zero could have counted. Its energy hasn't been tested against measurement."], "structure": {"cell": {"a": 5.851}, "sites": [["Ni", "4a", 0, 0, 0], ["Rh", "4b", 0.5, 0.5, 0.5], ["Zn", "4c", 0.25, 0.25, 0.25], ["Al", "4d", 0.75, 0.75, 0.75]], "relaxed_in": "r²SCAN", "starting_structure": "a calculated one from the Open Quantum Materials Database"}, "values": {"unscreened_plasma_energy_of_free_electrons_eV": 5.67, "lowest_plasmon_eV": 19.37, "interband_onset_eV": null, "reflectance_percent": {"450 nm": 49, "550 nm": 53, "633 nm": 54, "650 nm": 54}, "permittivity_at_633_nm": {"ε1": -3.0, "ε2": 15}, "interband_ε2": {"0.5 eV": 42, "0.75 eV": 24, "1 eV": 19, "1.25 eV": 17, "1.5 eV": 16, "2 eV": 15, "3 eV": 9.4, "5 eV": 6.3}, "plasmonic_quality_−ε1/ε2_at_633_nm": 0.2, "colour_CIELAB": {"L*": 77, "a*": 0, "b*": 4, "C*": 4}, "sunlight_absorbed_by_an_opaque_piece_percent": 40, "daylight_through_a_10_nm_film_percent": 31, "absorption_of_a_small_sphere_in_water_um2_per_um3": {"400 to 700 nm": 21, "700 to 1350 nm": 7.1}, "mean_interband_ε2_from_800_to_2500_nm": 22}, "ground_state": {"method": "r²SCAN", "program": "dft", "energy_above_hull_meV_per_atom": 66, "magnetic_order": "none"}, "notes_on_the_results": {"notes": ["The mean ε₁ first rises through zero at 3.65 eV, but with an ε₂ of 6.0 that is too damped to count as a plasmon. The lowest zero that is sharp, or has little loss, is the plasmon at 19.37 eV.", "Up to 8 eV, the mean ε₂ of the transitions between bands has a local peak of 10 at 5.4 eV. It is already over 1 at 0.3 eV, the lowest energy that is looked at, so no onset is given. A clear window, in which it stays under 1 just above the plasmon, is looked for only where the plasmon lies under 5 eV.", "Between 0.5 and 5 eV, a small sphere of it in water absorbs with its most prominent peak at 3.60 eV, where its cross-section for each volume is 49 μm² per μm³ and ε is −0.28 + 6.2i. The sphere's plasmon needs ε₁ near −3.5 and a small ε₂."]}, "run_times": {"this_property": ["r²SCAN single point with independent-particle optics (4 atoms, 11×11×11 k-mesh, 53 bands, k·p interpolation between the k-points): 27 s on 4 vCPUs (AMD EPYC)."]}}